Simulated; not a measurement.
{"title": "Sn in place of Ga, by its depth in GaN(10-10)", "sort": "surface segregation", "process": "epitaxy on GaN from the vapour, or its doping, pretreatment or contamination", "equation": "Sn (deep) + Ga (shallow) → Sn (shallow) + Ga (deep)", "surface": "GaN(10-10): the unreconstructed m-plane. It is clean.", "series": [{"series": "surface segregation, as the dopant changes (its sublattice: cation sites; crystal: GaN; face: (10-10); cover: none)", "what_changes": "the dopant", "here": "Sn"}, {"series": "surface segregation, as the face changes (dopant: Sn; its sublattice: cation sites; crystal: GaN; cover: none)", "what_changes": "the face", "here": "(10-10)"}, {"series": "surface segregation, as the crystal changes (dopant: Sn; its sublattice: cation sites; face: (10-10); cover: none)", "what_changes": "the crystal", "here": "GaN"}], "method": {"slab": "The slab has 10 atomic layers, and was built at the bulk's r²SCAN+rVV10 lattice constants. Its lowest two layers are held, as is the underside's ending of H. The top's reconstruction and cover were chosen, and weren't tested against others. The dopant was relaxed from the lattice's sites, and from those with four neighbours in the lattice also with one bond stretched. No other form, such as an interstitial, was searched for. For this record DFT relaxed all but the 48 held atoms of the slab's 176 (Ga₇₉SnN₈₀H₁₆), in a periodic cell of 12.71 by 10.35 Å at 90° (1.32 nm²) that is 27.5 Å high.", "dft": "Plane-wave PAW DFT in our DFT code, with a cutoff of 510 eV (around which the plane waves fade out), a 2×2 mesh of k-points shifted from Γ by 0.5 and 0.5 of a step, Gaussian smearing of 0.02 eV and a dipole correction. Structures were converged on r²SCAN+rVV10's own forces, to 0.03 eV/Å unless a doubt says otherwise, by our optimiser, in which a learned potential only chooses the next point. Each energy is then a single point with a search for lower electronic states, magnetic ones included. The values in HSE06-D3(BJ), rev-vdW-DF2 and RPBE are such single points on r²SCAN+rVV10's structures, and not those methods' own minima or saddles. RPBE has no dispersion term, so can put a state that dispersion binds, as it does a large adsorbed molecule, far too high.", "search": "Each slab was relaxed by DFT from the built lattice, with no search for rebuilt forms, so a lower form may exist.", "warnings": "The optimiser's points go through the program's interface for dynamics, which can warn of a trajectory's energy whenever the search jumps to an unrelated structure. A real change of electronic state at a given structure shows against its single point, and is then listed as a doubt."}, "known_errors": ["This sort of step missed our check against measurements. Against 6 measured segregation enthalpies on Si(001) and Ge(001), r²SCAN+rVV10 was off by 0.29 eV on average (53% of their mean size), and too low in 4. On the same structures the error was 0.30 eV (53%) in HSE06-D3(BJ), 0.26 eV (47%) in rev-vdW-DF2, 0.28 eV (51%) in RPBE. Of 9 differences over 0.3 eV between those cases, r²SCAN+rVV10 had the right sign in 8, and was off by 0.39 eV (72%) on average. The references are all one laboratory's, from growth that may not have reached equilibrium, and no compound was checked.", "On our structures, mostly of non-metals, VASP's single points repeated 133 of r²SCAN+rVV10's barriers to 0.008 eV on average (1% of their mean size), and 159 reaction energies to 0.012 eV (1%). A finer k-mesh moved such values by under 0.01 eV on average (under 1%), and by 0.17 eV at most.", "Segregation energies can depend more on the k-mesh than that average, where the dopant gives a carrier. A dopant can also give its carrier to the surface's own states, and its energy then needn't have levelled off by the deep reference's layer.", "Energies are electronic ones, extrapolated to no smearing, with no zero-point, thermal or entropy terms and no spin–orbit coupling. They hold for this slab and coverage, and the slab's size wasn't varied for this case."], "doubts": ["Some of these results are doubtful; see the notes after them."], "values": [{"quantity": "segregation energy to the top atomic layer", "definition": "The neutral slab's energy with the Sn atom there, less that with it in the sixth atomic layer, so it's negative where the shallower site is favoured. There is one Sn atom to 132 Å² of the face, so neither state is the dilute bulk's. A state whose carrier was spread out was also relaxed from the structure and moments of one in which it's trapped.", "eV": {"r²SCAN+rVV10": -1.83, "HSE06-D3(BJ)": -1.78, "rev-vdW-DF2": -1.75, "RPBE": -1.71}, "agreement": "The slab's 3 methods with dispersion agree on the sign, and span 0.08 eV, or 4% of r²SCAN+rVV10's value. RPBE, without dispersion, has the same sign as r²SCAN+rVV10."}, {"quantity": "segregation energy to the second atomic layer", "definition": "As for the value before, at this site.", "eV": {"r²SCAN+rVV10": -0.82, "HSE06-D3(BJ)": -0.85, "rev-vdW-DF2": -0.74, "RPBE": -0.77}, "agreement": "The slab's 3 methods with dispersion agree on the sign, and span 0.11 eV, or 13% of r²SCAN+rVV10's value. RPBE, without dispersion, has the same sign as r²SCAN+rVV10."}, {"quantity": "segregation energy to the third atomic layer", "definition": "As for the value before, at this site.", "eV": {"r²SCAN+rVV10": -0.32, "HSE06-D3(BJ)": -0.33, "rev-vdW-DF2": -0.3, "RPBE": -0.3}, "agreement": "The slab's 3 methods with dispersion agree on the sign, and span 0.03 eV, or 9% of r²SCAN+rVV10's value. RPBE, without dispersion, has the same sign as r²SCAN+rVV10."}, {"quantity": "segregation energy to the fourth atomic layer", "definition": "As for the value before, at this site.", "eV": {"r²SCAN+rVV10": -0.28, "HSE06-D3(BJ)": -0.29, "rev-vdW-DF2": -0.25, "RPBE": -0.26}, "agreement": "The slab's 3 methods with dispersion agree on the sign, and span 0.04 eV, or 14% of r²SCAN+rVV10's value. RPBE, without dispersion, has the same sign as r²SCAN+rVV10."}], "states": {"about": "All of these are r²SCAN+rVV10's, unless a key names another method. An atom's number is its place in the cell, and a bonded neighbour is any atom within about 1.3 times the sum of the covalent radii, which at a saddle can be a mere contact. Atoms' moments are Hirshfeld's. A slab's gap and edges are those of the whole thin slab at its k-points, surface states and underside included, so they aren't the material's own. Those points omit Γ, so they can overstate even the slab's gap, and serve only to compare states. The dipole is the whole cell's, and is positive where its positive end is on top.", "each": [{"state": "Sn in the top atomic layer", "formula": "Ga₇₉SnN₈₀H₁₆", "forms_relaxed_by_dft": 1, "bonded_neighbours_Å": {"Sn2": "N6 2.02, N22 2.14, N23 2.14"}, "bader_charges_e": {"Sn2": 1.47}, "moments_muB": {"cell": 1.0, "Sn2": 0.44, "N6": 0.22}, "gap_eV": {"r²SCAN+rVV10": 0.98, "HSE06-D3(BJ)": 1.6}, "band_edges_from_the_vacuum_eV": {"r²SCAN+rVV10": {"highest_filled": -5.57, "lowest_empty": -4.59}, "HSE06-D3(BJ)": {"highest_filled": -5.88, "lowest_empty": -4.27}}, "dipole_e_Å": 0.15, "positions_Å": "Sn2 4.77 2.58 19.74; N6 4.77 4.55 19.32; N22 3.15 1.90 18.51; N23 6.38 1.90 18.51"}, {"state": "Sn in the second atomic layer", "formula": "Ga₇₉SnN₈₀H₁₆", "forms_relaxed_by_dft": 2, "bonded_neighbours_Å": {"Sn18": "N14 1.97, N13 2.01, N22 2.07, N46 2.12"}, "bader_charges_e": {"Sn18": 2.05}, "moments_muB": {"cell": 1.0, "Ga10": 0.56}, "gap_eV": {"r²SCAN+rVV10": 0.87, "HSE06-D3(BJ)": 1.32}, "band_edges_from_the_vacuum_eV": {"r²SCAN+rVV10": {"highest_filled": -4.42, "lowest_empty": -3.55}, "HSE06-D3(BJ)": {"highest_filled": -4.48, "lowest_empty": -3.16}}, "dipole_e_Å": 0.0, "positions_Å": "N13 1.50 -0.73 19.48; N14 4.88 -0.71 19.51; Sn18 3.21 -0.09 18.66; N22 3.17 1.98 18.52; N46 3.18 -0.67 16.62"}, {"state": "Sn in the third atomic layer", "formula": "Ga₇₉SnN₈₀H₁₆", "forms_relaxed_by_dft": 2, "bonded_neighbours_Å": {"Sn34": "N53 2.04, N38 2.05, N54 2.07, N22 2.07"}, "bader_charges_e": {"Sn34": 2.01}, "moments_muB": {"cell": 1.0, "Ga1": 0.53}, "gap_eV": {"r²SCAN+rVV10": 0.79, "HSE06-D3(BJ)": 1.22}, "band_edges_from_the_vacuum_eV": {"r²SCAN+rVV10": {"highest_filled": -4.41, "lowest_empty": -3.62}, "HSE06-D3(BJ)": {"highest_filled": -4.46, "lowest_empty": -3.23}}, "dipole_e_Å": -0.09, "positions_Å": "N22 3.18 1.88 18.68; Sn34 3.15 2.57 16.73; N38 3.18 4.61 16.66; N53 1.51 1.89 15.70; N54 4.82 1.90 15.71"}, {"state": "Sn in the fourth atomic layer", "formula": "Ga₇₉SnN₈₀H₁₆", "forms_relaxed_by_dft": 3, "bonded_neighbours_Å": {"Sn50": "N46 2.02, N47 2.03, N54 2.06, N78 2.07"}, "bader_charges_e": {"Sn50": 2.04}, "moments_muB": {"cell": 1.0, "Ga1": 0.51}, "gap_eV": {"r²SCAN+rVV10": 0.62, "HSE06-D3(BJ)": 1.02}, "band_edges_from_the_vacuum_eV": {"r²SCAN+rVV10": {"highest_filled": -4.23, "lowest_empty": -3.61}, "HSE06-D3(BJ)": {"highest_filled": -4.26, "lowest_empty": -3.23}}, "dipole_e_Å": -0.2, "positions_Å": "N46 3.09 -0.70 16.73; N47 6.44 -0.69 16.72; Sn50 4.76 -0.03 15.79; N54 4.76 2.02 15.75; N78 4.77 -0.68 13.83"}, {"state": "Sn in the sixth atomic layer", "formula": "Ga₇₉SnN₈₀H₁₆", "forms_relaxed_by_dft": 3, "bonded_neighbours_Å": {"Sn82": "N77 2.03, N78 2.03, N110 2.05, N86 2.05"}, "bader_charges_e": {"Sn82": 2.05}, "moments_muB": {"cell": 1.0, "Ga1": 0.5}, "gap_eV": {"r²SCAN+rVV10": 0.52, "HSE06-D3(BJ)": 0.9}, "band_edges_from_the_vacuum_eV": {"r²SCAN+rVV10": {"highest_filled": -4.22, "lowest_empty": -3.7}, "HSE06-D3(BJ)": {"highest_filled": -4.22, "lowest_empty": -3.32}}, "dipole_e_Å": -0.46, "positions_Å": "N77 1.50 -0.70 13.97; N78 4.85 -0.69 13.97; Sn82 3.18 -0.03 13.03; N86 3.18 2.02 12.99; N110 3.18 -0.68 11.09"}]}, "notes_on_the_results": {"doubts": ["In the deep reference an unpaired carrier is trapped on Ga1, 7.2 Å from the dopant. So that is no neutral dopant in the bulk, and each value depends on the reference's depth, through the two charges' attraction."]}, "run_times": ["r²SCAN+rVV10 relaxation in our DFT code, with the learned potential PET-MAD choosing the steps, 11 runs (176 atoms): 285 to 770 s each on 32 vCPUs (AMD EPYC, Intel Xeon).", "r²SCAN+rVV10 single point in our DFT code, with a search for lower electronic states, 11 runs (176 atoms): 160 to 823 s each on 32 vCPUs (AMD EPYC, Intel Xeon).", "rev-vdW-DF2 single point in our DFT code, with a search for lower electronic states, 5 runs (176 atoms): 142 to 631 s each on 32 vCPUs (AMD EPYC, Intel Xeon).", "RPBE single point in our DFT code, with a search for lower electronic states, 5 runs (176 atoms): 135 to 231 s each on 32 vCPUs (AMD EPYC).", "HSE06-D3(BJ) single point in our DFT code, with a search for lower electronic states, 5 runs (176 atoms): 540 to 809 s each on 60 vCPUs (AMD EPYC)."]}